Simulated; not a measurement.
{"step": "Ta(NH2)Cl4* → TaCl4* + NH2*", "face": "ε-TaN(10-11)", "about": "Part of a network of reactions for the thermal atomic layer deposition of TaN on itself. The slab was cut from the crystal at rev-vdW-DF2's lattice (a = 5.210, c = 2.913 Å), and is 9.2 Å thick, with its lowest 58% of atoms held and N outermost. In rev-vdW-DF2 it had the lowest surface energy of 12 endings with the film's own formula, of 4 low-index faces that aren't polar, each in its smallest cell. In rev-vdW-DF2's tests of this slab with Cl, CO and an adatom, a finer k-mesh than the energies' moved an energy of adsorption by up to 0.02 eV (0.7%), a wider cell (where the site was the same) by 0.006 eV (0.3%), and more held layers by 0.03 eV (1.1%), where the percentages are of those energies' mean size. Vibrations are taken on a rigid slab, so by the reduced mass the stretch of a bond to one of its N, other than H's, can be a quarter or more too low. The film is taken to be this form of the crystal, though it may grow in another, or be amorphous.", "method": "Plane-wave PAW DFT in our DFT code. rev-vdW-DF2 made the structures and vibrations, from starts that learned potentials proposed, and r²SCAN+rVV10, optB88-vdW and RPBE are single points on those structures. optB88-vdW is close kin to rev-vdW-DF2, so their agreement shows little, and RPBE has no dispersion, so it binds large fragments too weakly. A star marks what is adsorbed. Each fragment is alone in its cell on a clean face, where a film that grows is crowded and rough. Energies are electronic, with no zero-point energy unless they say so. The slab is Ta48N48, with its lowest 56 atoms held, in a cell of 1.12 nm² by 27.5 Å, with a dipole correction. Its k-mesh is 2×2 shifted for structures and 3×3 shifted for energies, which are extrapolated from a Gaussian smearing of 0.2 eV. Each energy had a search for lower electronic states. rev-vdW-DF2's also tested for a magnet, and the other methods have spin only where it found one. Wavenumbers are with the slab held still, so by the reduced mass the stretch of a bond to one of its atoms is too low, by up to about half where that atom is much the lighter. Reactants and products are each at their lowest found, and apart, from runs that aren't among those timed here. Atoms count as bonded within 1.22 times the sum of their covalent radii plus 0.1 Å, and hollows of different stacking aren't told apart.", "search": "The learned potential PET-MAD began 18 scans and 40 guesses with the bonds half made, and refined the lowest, which it also tried at 24 other places. Another learned potential climbed from 32 copies of the lowest tops. A second search began from a low pose of Ta(NH2)Cl4* that DFT had relaxed, and DFT also tried pulling that apart. DFT tried 4 of the lowest paths, and a lower one may exist. Moves between sites and conformers are taken to be faster than the step. One calculator jumped between all these structures, which is the likely cause of any warning on its trajectory's energy.", "known_errors": ["Against 15 barriers of small molecules on Ru, Rh, Ir and NiAl, derived from measurements (three are those of functionals that match molecular beams, one of them RPBE), the mean absolute error was 0.41 eV (46% of the mean size) in rev-vdW-DF2, 0.50 (55%) in r²SCAN+rVV10, 0.35 (39%) in optB88-vdW and 0.16 (18%) in RPBE. On average rev-vdW-DF2 put the 7 from the gas 0.56 eV (77%) too low, the 5 splittings on the surface 0.29 eV (31%) too low and the 3 recombinations 0.28 eV (22%) too high. In rev-vdW-DF2, 29 differences between them of over 0.2 eV (0.87 on average) were 58% off, and 86% had the right sign. So rev-vdW-DF2 missed our pass mark (0.2 eV and 25%, with differences under 50% off and 85% right in sign). RPBE met it. Trends between faces are barely tested. No measured case had a halogen, a precursor or a large ligand, or was on Mo or a silicide.", "In all 26 whole reactions that were checked against tabulated enthalpies (of metal halides, carbonyls and RuO₄), all four methods put the way from the gaseous precursor to the film too far uphill, by a mean 1.6 to 1.9 eV a molecule (47% to 57% of the mean size). Their spread doesn't show this error, and how it's shared among the steps is unknown.", "A random 162 steps were searched again on PET-MAD alone, about three times as hard and from another seed. In rev-vdW-DF2 its top was over 0.1 eV lower (about 14% of a typical barrier) in 24, and that much higher in 11. Only 10 of the lower ones were converged saddles that lead to the products, and those were at most 0.5 eV lower.", "As a test of the program alone, VASP made r²SCAN+rVV10 single points on the same structures for 1099 steps of smaller fragments without spin. Its barriers differed from our DFT code's by a mean 0.004 eV (0.6% of their mean size), and by at most 0.03."], "outcome": "The top is a saddle that was converged on DFT's forces, with a negative curvature along its mode. DFT relaxations from its two sides gave the structures before and after it. Those could stop at 0.05 eV/Å, so either may be a shelf and no true minimum. The Ta–N distance is already 2.83 Å in the minimum before this saddle, as such a bond is stretched in the reactant too.", "top_above_the_reactants_eV": {"rev-vdW-DF2": 0.28, "r²SCAN+rVV10": 0.32, "optB88-vdW": 0.23, "RPBE": 0.12, "range": "0.20 eV, 84% of their mean size (0.09 eV without RPBE)"}, "reaction_energy_eV": {"rev-vdW-DF2": -1.04, "r²SCAN+rVV10": -1.11, "optB88-vdW": -1.1, "RPBE": -1.19, "range": "0.15 eV, 14% of their mean size (0.07 eV without RPBE)", "signs": "agree"}, "rates": {"about": "By transition-state theory, at kT/h over the highest in free energy of the top and the two sides, with no tunnelling, diffusion or count of equivalent paths. Where two fragments meet, a constant is per site, and is to be multiplied by both coverages. The adsorbate's atoms vibrate harmonically on a rigid slab, with imaginary modes and those under 50 cm⁻¹ raised to that, which understates the entropy of what is loosely bound.", "°C": [200, 300, 400], "forward": {"rev-vdW-DF2_zero_point_change_to_the_top_eV": -0.04, "rev-vdW-DF2_prefactor_over_the_top_at_300_°C_per_s": "9.7e+12", "log10_rate_constant_per_s": {"rev-vdW-DF2": [10.4, 10.9, 11.2], "r²SCAN+rVV10": [9.9, 10.5, 10.9], "optB88-vdW": [10.9, 11.3, 11.6], "RPBE": [12.0, 12.2, 12.4], "range": [2.1, 1.7, 1.5], "range_without_RPBE": [1.0, 0.8, 0.7]}}, "backward": {"rev-vdW-DF2_zero_point_change_to_the_top_eV": -0.03, "rev-vdW-DF2_prefactor_over_the_top_at_300_°C_per_s": "2.7e+12", "log10_rate_constant_per_s": {"rev-vdW-DF2": [-1.3, 1.1, 2.8], "r²SCAN+rVV10": [-2.5, 0.1, 2.0], "optB88-vdW": [-1.4, 1.0, 2.7], "RPBE": [-1.3, 1.2, 2.9], "range": [1.2, 1.1, 0.9], "range_without_RPBE": [1.2, 1.0, 0.8]}}}, "in_rev-vdW-DF2": {"apart": {"Ta(NH2)Cl4*": "Ta to 2 N and 3 Ta; Cl to 1 Ta (×3); N to 2 Ta", "TaCl4*": "Ta to 2 N and 4 Ta; Cl to 1 Ta (×2); Cl to 2 Ta", "NH2*": "N to 2 Ta"}, "along_the_path": {"before": {"eV_against_the_top_on_the_structures_mesh": -0.27, "parting_Ta1–N6_Å": 2.83, "bonded": "Ta to 2 N and 3 Ta; Cl to 1 Ta (×3); N to 2 Ta"}, "top": {"eV_against_the_top_on_the_structures_mesh": 0.0, "parting_Ta1–N6_Å": 3.56, "bonded": "Ta to 2 N and 3 Ta; Cl to 1 Ta (×3); N to 1 Ta"}, "after": {"eV_against_the_top_on_the_structures_mesh": -0.73, "parting_Ta1–N6_Å": 4.29, "bonded": "Ta to 2 N and 4 Ta; Cl to 1 Ta (×3); N to 2 Ta"}}, "at_the_top": {"bonds_to_the_slab_Å": {"Ta1–N(s)": [2.0, 2.24], "Ta1–Ta(s)": [2.94, 3.02, 3.05], "Cl2–Ta(s)": [2.62], "Cl4–Ta(s)": [2.47], "Cl5–Ta(s)": [2.52], "N6–Ta(s)": [2.02]}, "own_bonds_Å": {"Ta1–Cl2": 2.56, "Ta1–Cl3": 2.36, "Ta1–Cl4": 2.5, "Ta1–Cl5": 2.59, "N6–H7": 1.02, "N6–H8": 1.03}, "bader_charge_e": -0.91, "bader_charges_e": {"Ta1": 1.94, "Cl2": -0.61, "Cl3": -0.58, "Cl4": -0.59, "Cl5": -0.58, "N6": -1.25, "H7": 0.36, "H8": 0.4}, "work_function_eV": {"clean": 4.28, "with_it": 5.1}, "d_band_centre_of_the_bonded_atoms_when_clean_eV": 0.92, "largest_move_of_a_slab_atom_Å": 0.2, "wavenumbers_cm-1": "108i 65 72 79 105 130 141 158 165 187 192 213 233 236 254 287 327 432 519 568 669 1478 3332 3419", "structure_Å": "Ta1 0.00 0.00 1.22; Cl2 0.25 2.48 1.77; Cl3 -1.10 -0.08 3.31; Cl4 2.38 0.05 1.97; Cl5 0.50 -2.50 1.70; N6 -2.97 1.97 1.18; H7 -3.56 1.19 1.47; H8 -2.30 2.15 1.93; Ta(s) -1.71 0.52 -1.25; Ta(s) 0.27 -2.15 -0.78; N(s) 0.34 1.04 -0.74; Ta(s) 2.46 0.42 -0.48; N(s) -1.35 -1.02 0.16; Ta(s) 0.22 3.12 -0.77; Ta(s) -3.01 3.17 -0.45"}}, "doubts": ["Some of these results are doubtful; see the notes after them."], "notes_on_the_results": {"doubts": ["Ta(NH2)Cl4* is 0.27 eV higher in rev-vdW-DF2 in the lowest pose found with no bond past the usual limit."]}, "run_times": ["a search for a fragment's poses with the learned potential PET-MAD (104 atoms): 694 s on 16 vCPUs (AMD EPYC).", "a search for a step's saddles with the learned potential PET-MAD, 2 runs (104 atoms): 1,397 to 1,734 s each on 16 vCPUs (Intel Xeon).", "rev-vdW-DF2 search for a saddle and its ends in our DFT code, with the learned potential PET-MAD choosing the steps, 4 runs (104 atoms): 922 to 4,237 s each on 16 vCPUs (AMD EPYC, Intel Xeon).", "rev-vdW-DF2 relaxation of a slab in our DFT code (96 atoms): 72 s on 16 vCPUs (AMD EPYC).", "rev-vdW-DF2 single point on a slab in our DFT code, with a search for lower electronic states, 3 runs (96 to 104 atoms): 88 to 698 s each on 16 vCPUs (AMD EPYC, Intel Xeon).", "r²SCAN+rVV10 single point on a slab in our DFT code, with a search for lower electronic states, 2 runs (96 to 104 atoms): 280 to 709 s each on 16 vCPUs (AMD EPYC, Intel Xeon).", "optB88-vdW single point on a slab in our DFT code, with a search for lower electronic states, 2 runs (96 to 104 atoms): 127 to 144 s each on 16 vCPUs (Intel Xeon).", "RPBE single point on a slab in our DFT code, with a search for lower electronic states, 2 runs (96 to 104 atoms): 94 to 103 s each on 16 vCPUs (Intel Xeon).", "searches for saddles and their ends with a learned potential, and not DFT (104 atoms): 36 s on one shared H100.", "rev-vdW-DF2 force constants of an adsorbate by finite differences in our DFT code, 2 runs (104 atoms): 607 to 1,388 s each on 16 vCPUs (AMD EPYC, Intel Xeon)."]}